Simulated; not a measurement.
{"formula": "Ba5P2O2", "space_group": "Fmmm", "property": "orbital make-up of the electronic states", "method": {"name": "r²SCAN+rVV10, with Löwdin's projections of the states", "program": "our DFT code", "known_error": "In our tests on 61 crystals, our DFT code and VASP agreed within 0.05 eV on a centre and 1 point on a share nine times in ten, but another choice of orbitals often changes a share by 10 to 60% of itself, and typically moves a centre by 0.1 eV, or by 0.3 for an early metal's d and 0.7 for a metal's p."}, "notes": ["Our DFT code projects the states on free atoms' orbitals, made orthogonal by Löwdin's method, and our own script averages over energy, so counts and shares are approximate.", "A shell's centre is the mean energy of the middle 80% of its filled states, over all its element's atoms, and its marks are the means around their 10% and 90% points. Its count includes its share of the bonds, so a formally empty shell has one too.", "What a shell has below the lowest energy that is counted, as in the 2s bands of N, O and F, is left out, so its count can be short.", "Energies are from the valence-band top, and states are counted down to −12 eV, or −17 for Ba 5p. A shell may have gaps between its marks, so its centre is a mean and needn't be a level. Weight in a distant band can pull a mark far out, and the centre too.", "The shares of the highest filled and the lowest empty state are means over any states that are degenerate with them. Those within 0.3 eV can differ, since a flatter band nearby can outweigh that state.", "The rest of the states lies in shells that aren't named, such as most elements' outer s, or in no orbital, as between the atoms. At the lowest empty state it is so large that the named shells are a poor description. Most metals' empty p shells aren't projected on, so their neighbours' counts and shares take in part of that weight.", "The empty d shell of Ba is projected on for the shares, and not for the counts.", "The d shell of Ba is wide enough to take in part of the neighbours' states, so its weight in the filled states can be too high.", "These states are calculated without spin–orbit coupling, which would split Ba 5p."], "caution": "The crystal's structure or ground state is in some doubt; see the notes after the results.", "values": {"filled_shells": {"Ba 5p": {"electrons_per_atom": 5.9, "centre_eV": -12.84, "lower_mark_eV": -13.4, "upper_mark_eV": -12.1}, "P 3p": {"electrons_per_atom": 4.8, "centre_eV": -0.8, "lower_mark_eV": -1.3, "upper_mark_eV": -0.3}, "O 2p": {"electrons_per_atom": 5.3, "centre_eV": -2.62, "lower_mark_eV": -3.2, "upper_mark_eV": -1.9}}, "shares_within_0.3_eV_of_the_valence_band_top_percent": {"P 3p": 77, "Ba 5d": 15, "O 2p": 1, "the rest": 7}, "shares_within_0.3_eV_of_the_conduction_band_bottom_percent": {"Ba 5d": 55, "P 3p": 7, "O 2p": 1, "the rest": 37}, "shares_of_the_highest_filled_state_percent": {"P 3p": 90, "Ba 5d": 5, "the rest": 6}, "shares_of_the_lowest_empty_state_percent": {"Ba 5d": 46, "P 3p": 2, "the rest": 52}}, "structure": {"cell": {"a": 10.27, "b": 10.422, "c": 20.815}, "sites": [["Ba", "8f", 0.25, 0.25, 0.25], ["Ba", "8h", 0, 0.1746, 0], ["Ba", "8i", 0, 0, 0.2335], ["Ba", "16n", 0.2157, 0, 0.3905], ["P", "16m", 0, 0.2288, 0.3559], ["O", "8d", 0.25, 0, 0.25], ["O", "8g", 0.1763, 0, 0]], "relaxed_in": "r²SCAN+rVV10", "starting_structure": "a calculated one from the Alexandria database"}, "ground_state": {"method": "r²SCAN+rVV10", "program": "our DFT code", "energy_above_hull_meV_per_atom": 30, "magnetic_order": "none"}, "notes_on_the_results": {"notes": ["The highest energy at which Ba 5p holds most of the states is −11.94 eV, and the next band begins 3.45 eV above that.", "The remaining notes are on the crystal's structure and ground state.", "Another structure of this formula, one from Alexandria in space group Ima2, lies 10 meV per atom below the crystal.", "At its size, the gap in r²SCAN+rVV10 is typically 20 to 40% too narrow, by our tests, and can be under half the real one."]}, "run_times": {"this_property": ["Our DFT code, r²SCAN+rVV10 single point with density of states, 2 runs (18 atoms, 5×5×5 k-mesh, 8×8×8 k-mesh for the density of states): 58 to 61 s each on 16 vCPUs (AMD EPYC).", "Of these, the runs added for the analysis of the shells (methods run: r²SCAN+rVV10) used 15 vCPU-minutes.", "Of these, the runs added for the analysis of the band edges (methods run: r²SCAN+rVV10) used 16 vCPU-minutes.", "A calculation may also rest on runs that weren't added for it."]}}